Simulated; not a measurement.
{"formula": "Ti8VGe2", "space_group": "C2/m", "property": "Bader charges", "method": {"name": "r²SCAN, with Bader's analysis of the density", "program": "our DFT code", "known_error": "In our tests on over 100 crystals, our DFT code's and VASP's mean charges of an element differed by 0.01 e in the median, and by about 0.3 e at most, in perchlorates, where our DFT code's match a calculation with all the electrons."}, "notes": ["Sites are numbered by element in the order of the structure's list, and are given only where an element's atoms differ by 0.05 e or more.", "A Bader charge is not an oxidation state: in a salt it's usually smaller, and in an alloy it also counts how the atoms share the space.", "Our own script averages the atoms' charges, and gives any maximum of the density on a bond between two like atoms of a non-metal or metalloid to those atoms.", "Electrons between the atoms, as in an electride, count as an atom's unless the density has a maximum there.", "The remaining notes are on the crystal's structure and ground state.", "A non-collinear magnetic order, of which none was calculated, may be lower.", "r²SCAN can give a metal moments that are too large, or that the real one lacks, and can choose the wrong order."], "caution": "The crystal's structure or ground state is in some doubt; see the notes after the results.", "structure": {"cell": {"a": 15.315, "b": 3.781, "c": 6.948, "beta": 114.18}, "sites": [["Ti", "4i", 0.0825, 0, 0.4596], ["Ti", "4i", 0.1759, 0, 0.9268], ["Ti", "4i", 0.3333, 0, 0.7421], ["Ti", "4i", 0.4602, 0, 0.2163], ["V", "2a", 0, 0, 0], ["Ge", "4i", 0.3013, 0, 0.3272]], "relaxed_in": "r²SCAN", "starting_structure": "a calculated one from the Alexandria database"}, "values": {"mean_charges_e": {"Ti": 0.6, "V": -0.87, "Ge": -1.96}, "charges_of_unlike_sites_e": {"Ti1": 0.52, "Ti2": 0.7, "Ti3": 0.98, "Ti4": 0.18}, "mean_basin_volumes_Å3": {"Ti": 14.3, "V": 20.3, "Ge": 24.3}}, "ground_state": {"method": "r²SCAN", "program": "our DFT code", "energy_above_hull_meV_per_atom": 97, "magnetic_order": "antiferromagnetic"}, "notes_on_the_results": {"notes": ["The remaining notes are on the crystal's structure and ground state.", "In its magnetic order, a distortion strains the crystal by up to 0.5% and shifts atoms by up to 0.05 Å, which is averaged out in the structure that is given."]}, "run_times": {"this_property": ["Our DFT code, r²SCAN single point with Bader charges (22 atoms, 256 k-points, spin-polarised): 9.0 min on 16 vCPUs (Intel Xeon)."]}}